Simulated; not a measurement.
{"formula": "Rb2BeTiSe4", "space_group": "Fddd", "property": "orbital make-up of the electronic states", "method": {"name": "r²SCAN+rVV10, with Löwdin's projections of the states", "program": "our DFT code", "known_error": "In our tests on 61 crystals, our DFT code and VASP agreed within 0.05 eV on a centre and 1 point on a share nine times in ten, but another choice of orbitals often changes a share by 10 to 60% of itself, and typically moves a centre by 0.1 eV, or by 0.3 for an early metal's d and 0.7 for a metal's p."}, "notes": ["Our DFT code projects the states on free atoms' orbitals, made orthogonal by Löwdin's method, and our own script averages over energy, so counts and shares are approximate.", "A shell's centre is the mean energy of the middle 80% of its filled states, over all its element's atoms, and its marks are the means around their 10% and 90% points. Its count includes its share of the bonds, so a formally empty shell has one too.", "Energies are from the valence-band top, and states are counted down to −17 eV. A shell may have gaps between its marks, so its centre is a mean and needn't be a level. Weight in a distant band can pull a mark far out, and the centre too.", "The shares of the highest filled and the lowest empty state are means over any states that are degenerate with them. Those within 0.3 eV can differ, since a flatter band nearby can outweigh that state.", "The rest of the states lies in shells that aren't named, such as most elements' outer s, or in no orbital, as between the atoms. Most metals' empty p shells aren't projected on, so their neighbours' counts and shares take in part of that weight.", "These states are calculated without spin–orbit coupling, which would split Rb 4p and Se 4p.", "The remaining notes are on the crystal's structure and ground state.", "The gap in r²SCAN+rVV10 is typically 20 to 30% too narrow, by our tests."], "structure": {"origin_choice": 2, "cell": {"a": 5.677, "b": 13.623, "c": 24.41}, "sites": [["Rb", "16g", 0.125, 0.125, 0.4471], ["Be", "8a", 0.125, 0.125, 0.125], ["Ti", "8b", 0.125, 0.125, 0.625], ["Se", "32h", 0.112, 0.2794, 0.3219]], "relaxed_in": "r²SCAN+rVV10", "starting_structure": "a calculated one from the Alexandria database"}, "values": {"filled_shells": {"Rb 4p": {"electrons_per_atom": 6.0, "centre_eV": -10.66, "lower_mark_eV": -10.8, "upper_mark_eV": -10.6}, "Ti 3d": {"electrons_per_atom": 2.7, "centre_eV": -2.02, "lower_mark_eV": null, "upper_mark_eV": -1.2}, "Se 4p": {"electrons_per_atom": 4.7, "centre_eV": -1.91, "lower_mark_eV": -3.5, "upper_mark_eV": -0.6}}, "shares_within_0.3_eV_of_the_valence_band_top_percent": {"Se 4p": 96, "Ti 3d": 2, "the rest": 2}, "shares_within_0.3_eV_of_the_conduction_band_bottom_percent": {"Ti 3d": 81, "Se 4p": 12, "the rest": 8}, "shares_of_the_highest_filled_state_percent": {"Se 4p": 98, "Ti 3d": 1, "the rest": 1}, "shares_of_the_lowest_empty_state_percent": {"Ti 3d": 81, "Se 4p": 10, "the rest": 9}}, "ground_state": {"method": "r²SCAN+rVV10", "program": "our DFT code", "energy_above_hull_meV_per_atom": 0, "magnetic_order": "none"}, "notes_on_the_results": {"notes": ["Part of Ti 3d lies far down, among the s bands, which pull its lower mark down to −5.9 eV, so that isn't given as a value.", "The highest energy at which Rb 4p holds most of the states is −10.47 eV, and the next band begins 6.05 eV above that."]}, "run_times": {"this_property": ["Our DFT code, r²SCAN+rVV10 single point with density of states (16 atoms, 5×5×5 k-mesh, 11×11×11 k-mesh for the density of states): 60 s on 16 vCPUs (AMD EPYC)."]}}